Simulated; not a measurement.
{"formula": "Sc3IrC4", "space_group": "Immm", "property": "phonon spectrum", "method": {"name": "harmonic phonons by finite displacements in r²SCAN", "program": "Our DFT code for the forces and phonopy 4.13 for the interpolation, with our own scripts for the force constants and sums", "known_error": "In our tests of r²SCAN, 11 of 136 crystals with a measured structure had an imaginary mode, and in 7 crystals whose lowest mode was at 20i to 73i cm⁻¹, VASP's lay within 9 cm⁻¹ of it."}, "notes": ["The force constants are from frozen waves at 12 distinct wavevectors, on a superlattice that is at least 11 Å across.", "The electrons are smeared by 0.15 eV, which weakens any anomaly that comes from the Fermi surface.", "The zone's boundary is listed only where a wave doubles the cell.", "In a metal an imaginary mode can depend on the functional: in our test on a compound without moments, one of about 70i cm⁻¹ in r²SCAN was a real 75 in PBEsol.", "The k-points can move a metal's low modes far: in our tests a denser mesh raised one by half in one metal, and made a large imaginary one real in another.", "The dispersion's lines are in the reciprocal axes of the conventional cell, and run from Γ up to the wave that doubles the primitive cell. A point with * is interpolated, which is least sure for the lowest branches, and can make a real mode imaginary.", "A negative frequency is an imaginary one.", "Wavevectors q are in the reciprocal axes of the conventional cell.", "The values leave out spin–orbit coupling.", "The remaining notes are on the crystal's structure and ground state.", "A measured crystal that otherwise matches it is reported with a distortion to a lower symmetry, which the calculated one lacks."], "caution": "Some of these results are doubtful; see the notes after them.", "structure": {"cell": {"a": 3.447, "b": 4.432, "c": 12.187}, "sites": [["Sc", "2a", 0, 0, 0], ["Sc", "4j", 0.5, 0, 0.3094], ["Ir", "2c", 0.5, 0.5, 0], ["C", "8l", 0, 0.3364, 0.3722]], "relaxed_in": "r²SCAN", "starting_structure": "a calculated one from the Materials Project"}, "values": {"has_imaginary_modes": true, "most_imaginary_frequency_cm-1": -73, "most_imaginary_at": "q = (1/2, 1/2, 1/2)", "highest_frequency_cm-1": 1088, "optical_frequencies_at_gamma_cm-1": [177, 178, 186, 228, 230, 277, 279, 302, 309, 357, 367, 391, 438, 475, 476, 522, 559, 620, 689, 1034, 1088], "frequencies_at_zone_boundary_cm-1": {"q = (1/2, 1/2, 0)": [-72, 131, 149, 190, 197, 232, 234, 259, 273, 299, 301, 307, 394, 408, 413, 439, 484, 487, 527, 537, 642, 676, 971, 1018], "q = (0, 0, 1)": [86, 90, 152, 152, 165, 178, 219, 228, 229, 267, 312, 312, 363, 365, 394, 454, 454, 458, 538, 554, 603, 702, 1045, 1061], "q = (1/2, 0, 1/2)": [100, 136, 139, 224, 244, 244, 261, 264, 273, 298, 304, 320, 399, 441, 443, 462, 468, 470, 518, 553, 588, 688, 974, 1045], "q = (0, 1/2, 1/2)": [113, 139, 168, 177, 198, 206, 217, 228, 233, 284, 302, 324, 373, 398, 408, 439, 510, 514, 524, 529, 656, 676, 991, 1031]}, "dispersion_cm-1": {"(ζ, 0, 0)": {"ζ = 0": [0, 0, 0, 177, 178, 186, 228, 230, 277, 279, 302, 309, 357, 367, 391, 438, 475, 476, 522, 559, 620, 689, 1034, 1088], "ζ = 1/4*": [87, 97, 102, 198, 205, 218, 246, 260, 283, 292, 297, 299, 387, 398, 443, 447, 466, 491, 519, 557, 611, 691, 1003, 1070], "ζ = 1/2": [103, 133, 139, 222, 244, 248, 261, 265, 270, 297, 303, 321, 398, 440, 445, 459, 466, 475, 518, 552, 588, 688, 974, 1045], "ζ = 3/4*": [95, 124, 138, 186, 204, 223, 238, 250, 265, 289, 297, 307, 404, 418, 424, 428, 463, 469, 527, 547, 596, 698, 1011, 1053], "ζ = 1": [86, 90, 152, 152, 165, 178, 219, 228, 229, 267, 312, 312, 363, 365, 394, 454, 454, 458, 538, 554, 603, 702, 1045, 1061]}, "(0, ζ, 0)": {"ζ = 0": [0, 0, 0, 177, 178, 186, 228, 230, 277, 279, 302, 309, 357, 367, 391, 438, 475, 476, 522, 559, 620, 689, 1034, 1088], "ζ = 1/4*": [86, 90, 129, 177, 179, 205, 227, 229, 249, 264, 317, 325, 366, 393, 394, 452, 460, 499, 532, 544, 650, 670, 1031, 1043], "ζ = 1/2": [113, 140, 167, 178, 195, 211, 213, 226, 239, 278, 306, 324, 376, 386, 418, 436, 509, 515, 527, 527, 655, 676, 991, 1031], "ζ = 3/4*": [104, 119, 136, 168, 176, 211, 223, 224, 234, 284, 287, 321, 370, 370, 401, 454, 475, 484, 531, 536, 645, 681, 1027, 1040], "ζ = 1": [86, 90, 152, 152, 165, 178, 219, 228, 229, 267, 312, 312, 363, 365, 394, 454, 454, 458, 538, 554, 603, 702, 1045, 1061]}, "(0, 0, ζ)": {"ζ = 0": [0, 0, 0, 177, 178, 186, 228, 230, 277, 279, 302, 309, 357, 367, 391, 438, 475, 476, 522, 559, 620, 689, 1034, 1088], "ζ = 1/4*": [29, 32, 52, 174, 177, 184, 226, 231, 274, 276, 304, 310, 357, 365, 393, 439, 473, 474, 523, 558, 617, 691, 1035, 1085], "ζ = 1/2": [55, 60, 100, 166, 176, 177, 223, 231, 259, 272, 308, 311, 358, 363, 395, 442, 467, 470, 527, 557, 610, 696, 1037, 1077], "ζ = 3/4*": [77, 81, 137, 157, 169, 176, 220, 230, 240, 268, 311, 312, 362, 362, 395, 448, 459, 464, 534, 555, 605, 700, 1041, 1067], "ζ = 1": [86, 90, 152, 152, 165, 178, 219, 228, 229, 267, 312, 312, 363, 365, 394, 454, 454, 458, 538, 554, 603, 702, 1045, 1061]}}, "density_of_states": {"bin_width_cm-1": 100, "percent_of_modes": [4, 14, 25, 12, 19, 10, 8, 0, 0, 2, 6], "percent_imaginary": 0.3}, "mean_frequency_cm-1": null, "zero_point_energy_meV_per_atom": null, "vibrational_entropy_J_per_K_mol_atoms": null, "isochoric_heat_capacity_J_per_K_mol_atoms": null}, "ground_state": {"method": "r²SCAN", "program": "our DFT code", "energy_above_hull_meV_per_atom": 0, "magnetic_order": "none"}, "notes_on_the_results": {"notes": ["The imaginary modes weren't calculated again with more k-points, although too few can make one where the bands are steep.", "There are imaginary modes at 2 of the 12 wavevectors that were calculated. The lowest calculated mode is 73i cm⁻¹ at q = (1/2, 1/2, 1/2). It has 83% of its kinetic energy on Ir and 17% on Sc, and moves the atoms mostly along a. So the crystal, as calculated, would distort at 0 K, unless zero-point motion prevents it. Heat can make such a structure stable, which harmonic phonons can't show.", "The sums over the modes don't count as values, since they need every mode to be real. With every imaginary mode, which is 0.3% of all, taken as a real one of the same size, the sums over the zone give a mean frequency of 402 cm⁻¹, a zero-point energy of 74.7 meV per atom, and at 298 K an entropy of 17.2 and a heat capacity of 18.2 J/(K·mol of atoms). The lowest gap in the spectrum runs from 326 to 357 cm⁻¹."]}, "run_times": {"this_property": ["Our DFT code, r²SCAN single point (8 atoms, 960 k-points): 19 s on 4 vCPUs (AMD EPYC).", "Our DFT code, r²SCAN single point, 79 runs: from 14 s (8 atoms, 960 k-points) to 94 s (32 atoms, 240 k-points) on 16 vCPUs, summing to 76 min.", "phonopy, phonon spectrum and thermal properties from given force constants (8 atoms): 2 s on 4 vCPUs (AMD EPYC).", "phonopy, phonon density of states from given force constants (8 atoms): 1 s on 4 vCPUs (AMD EPYC).", "phonopy, phonon dispersion from given force constants (8 atoms): 2 s on 4 vCPUs (AMD EPYC).", "Together these used 20 vCPU-hours."]}}